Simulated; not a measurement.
{"formula": "Na3MnSn3Se8", "space_group": "R-3m", "property": "orbital make-up of the electronic states", "method": {"name": "r²SCAN+rVV10, with Löwdin's projections of the states", "program": "our DFT code", "known_error": "In our tests on 61 crystals, our DFT code and VASP agreed within 0.05 eV on a centre and 1 point on a share nine times in ten, but another choice of orbitals often changes a share by 10 to 60% of itself, and typically moves a centre by 0.1 eV, or by 0.3 for an early metal's d and 0.7 for a metal's p."}, "notes": ["Our DFT code projects the states on free atoms' orbitals, made orthogonal by Löwdin's method, and our own script averages over energy, so counts and shares are approximate.", "A shell's centre is the mean energy of the middle 80% of its filled states, over all its element's atoms, and its marks are the means around their 10% and 90% points. Its count includes its share of the bonds, so a formally empty shell has one too.", "Energies are from the Fermi level, and states are counted down to −12 eV, or −17 for Sn 5s, Sn 5p and Se 4p. A shell may have gaps between its marks, so its centre is a mean and needn't be a level. Weight in a distant band can pull a mark far out, and the centre too.", "Densities of states are of both spins, and are converged to about 5%, except beside narrow peaks and in dips. Those at the Fermi level are averaged over about 0.1 eV, so beside a steep edge they take in its tail.", "The rest of the states lies in shells that aren't named, such as most elements' outer s, or in no orbital, as between the atoms. Most metals' empty p shells aren't projected on, so their neighbours' counts and shares take in part of that weight.", "These states are calculated without spin–orbit coupling, which would split Se 4p and Sn 5p.", "The remaining notes are on the crystal's structure and ground state.", "Without a U, r²SCAN+rVV10 can turn an insulating sulfide or selenide with moments into a metal, as r²SCAN did GaV₄S₈ in our tests, though most such metals had no gap in HSE06 either.", "r²SCAN+rVV10 can give a metal moments that are too large, or that the real one lacks, and can choose the wrong order."], "caution": "The crystal's structure or ground state is in some doubt; see the notes after the results.", "values": {"filled_shells": {"Mn 3d": {"electrons_per_atom": 5.3, "centre_eV": -3.09, "lower_mark_eV": -4.1, "upper_mark_eV": -1.2}, "Sn 5s": {"electrons_per_atom": 1.4, "centre_eV": -7.82, "lower_mark_eV": -13.0, "upper_mark_eV": -2.5}, "Sn 5p": {"electrons_per_atom": 2.0, "centre_eV": null, "lower_mark_eV": null, "upper_mark_eV": -2.9}, "Se 4p": {"electrons_per_atom": 4.7, "centre_eV": -3.03, "lower_mark_eV": -5.7, "upper_mark_eV": -1.4}}, "states_at_the_fermi_level_per_eV_per_atom": 0.27, "mean_states_per_eV_per_atom_in_ranges_from_the_fermi_level": {"−1.5 to 0 eV": 0.21, "−0.3 to 0 eV": 0.32, "0 to 0.3 eV": 0.28, "0 to 1.5 eV": 0.22}, "shares_at_the_fermi_level_percent": {"Se 4p": 58, "Sn 5s": 19, "Mn 3d": 13, "Sn 5p": 2, "the rest": 7}, "states_at_the_fermi_level_per_eV_per_atom_of_its_element": {"Mn 3d": 0.52, "Sn 5s": 0.26, "Sn 5p": 0.028, "Se 4p": 0.3}}, "structure": {"cell": {"a": 7.809, "c": 21.134}, "sites": [["Na", "9d", 0.5, 0, 0.5], ["Mn", "3a", 0, 0, 0], ["Sn", "9e", 0.5, 0, 0], ["Se", "6c", 0, 0, 0.2564], ["Se", "18h", 0.1632, 0.8368, 0.0719]], "relaxed_in": "r²SCAN+rVV10", "starting_structure": "a calculated one from the Alexandria database"}, "ground_state": {"method": "r²SCAN+rVV10", "program": "our DFT code", "energy_above_hull_meV_per_atom": 38, "magnetic_order": "antiferromagnetic", "kind_of_order_is_decided_in_this_method": false}, "notes_on_the_results": {"notes": ["Part of Sn 5p lies far down, among the s bands, which pull its lower mark down to −13.6 eV, and can pull its centre too, which comes out at −6.04 eV, so neither is given as a value.", "Within 1.5 eV of the Fermi level the density of states, per eV and atom and averaged over about 0.1 eV, is highest (0.72) at the lower end of that range. Within 1.5 eV of the Fermi level it is lowest (0.000) at the upper end of that range.", "The remaining notes are on the crystal's structure and ground state.", "The magnetic order is undecided, since the lowest states are too close to rank with confidence.", "In its magnetic order, a distortion strains the crystal by up to 0.4% and shifts atoms by up to 0.04 Å, which is averaged out in the structure that is given."]}, "run_times": {"this_property": ["Our DFT code, r²SCAN+rVV10 single point with density of states (30 atoms, 75 k-points, 432-point k-mesh for the density of states, spin-polarised): 6.3 min on 16 vCPUs (Intel Xeon)."]}}